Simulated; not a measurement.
{"formula": "BaAg2GaS4", "space_group": "I222", "property": "plasma frequency and Fermi velocity", "method": {"name": "r²SCAN", "program": "The DFT code and BoltzTraP2 26.3.1", "known_error": "In our tests on 28 metals, its plasma frequencies missed the measured ones by 13% in the median and were mostly too high, most of all in the magnets Fe and FeSn, at 1.7 and 2.6 times the measured."}, "notes": ["BoltzTraP2 interpolated the bands from 216 irreducible k-points. The sums over the Fermi surface are at 300 K, without spin–orbit coupling. The plasma frequency is Drude's, unscreened. All electrons are taken to have one mean free path λ, which isn't calculated. Correlations that make electrons heavier are left out."], "values": {"plasma_frequency_eV": 1.95, "rms_fermi_velocity_1e5_m_per_s": 2.69, "resistivity_times_mean_free_path_1e-16_ohm_m2": 40.3, "lowest_plasma_frequency_eV": 1.74, "highest_plasma_frequency_eV": 2.14, "resistivity_times_mean_free_path_along_best_axis_1e-16_ohm_m2": 33.5, "resistivity_times_mean_free_path_along_worst_axis_1e-16_ohm_m2": 48.8}, "structure": {"cell": {"a": 6.754, "b": 6.916, "c": 7.875}, "sites": [["Ag", "4i", 0, 0, 0.2958], ["Ba", "2b", 0.5, 0, 0], ["Ga", "2d", 0, 0.5, 0], ["S", "8k", 0.1959, 0.3065, 0.164]], "relaxed_in": "r²SCAN", "starting_structure": "a calculated one from the Alexandria database"}, "ground_state": {"method": "r²SCAN", "program": "dft", "energy_above_hull_meV_per_atom": 7, "magnetic_order": "none"}, "notes_on_the_results": {"notes": ["The plasma frequency is 2.14 eV along a, 1.95 along b and 1.74 along c, with a root mean square of 1.95. On their own k-mesh, these sums have 0.46 states per eV and atom at the Fermi level.", "The resistivity times λ is 33.5 × 10⁻¹⁶ Ω m² along a, 41.4 along b and 48.8 along c, with a harmonic mean of 40.3."]}, "run_times": {"this_property": ["r²SCAN single point with band energies (8 atoms, 256 k-points, bands at 74 k-points): 27 s on 4 vCPUs (AMD EPYC).", "r²SCAN single point with band energies, 2 runs (8 atoms, 256 k-points): 17 s (bands at 216 k-points) and 23 s (bands at 320 k-points) on 16 vCPUs (AMD EPYC).", "BoltzTraP2, band interpolation and Boltzmann transport, 2 runs (8 atoms, 2 bands): 2 s (74 irreducible k-points) and 2 s (216 irreducible k-points) on 4 vCPUs (AMD EPYC).", "Together these used 13 vCPU-minutes."]}}